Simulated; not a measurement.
{"formula": "MgGa2Ge2", "space_group": "P-3m1", "property": "electric field gradients and quadrupole couplings", "method": {"name": "r²SCAN", "program": "dft", "known_error": "In our tests on 74 crystals, 83 quadrupole couplings of various elements lay typically 10% from the measured ones, and within 25% four times in five, though small ones can be far off."}, "notes": ["The gradients are for atoms at rest. Vzz is the tensor's principal value of largest size. A coupling is the size of eQVzz/h, for the isotope's tabulated quadrupole moment Q (Stone, IAEA, INDC(NDS)-0833, 2021)."], "caution": "Some of these results are doubtful; see the notes after them.", "values": {"sites": {"Mg": {"Vzz_1e21_V_per_m2": 0.17, "asymmetry": 0.0, "isotope": "25Mg", "quadrupole_coupling_size_MHz": 0.828, "highest_NQR_line_MHz": 0.248}, "Ga": {"Vzz_1e21_V_per_m2": 3.67, "asymmetry": 0.0, "Vzz_axis": "along c (towards a neighbouring Ge)", "isotope": "69Ga", "quadrupole_coupling_size_MHz": 15.2, "highest_NQR_line_MHz": 7.59}, "Ge": {"Vzz_1e21_V_per_m2": 1.75, "asymmetry": 0.0, "isotope": "73Ge", "quadrupole_coupling_size_MHz": 8.29, "highest_NQR_line_MHz": 1.38}}}, "structure": {"cell": {"a": 4.089, "c": 6.915}, "sites": [["Mg", "1a", 0, 0, 0], ["Ga", "2d", "1/3", "2/3", 0.3649], ["Ge", "2d", "1/3", "2/3", 0.7604]], "relaxed_in": "r²SCAN", "starting_structure": "a calculated one from the Alexandria database"}, "ground_state": {"method": "r²SCAN", "program": "dft", "energy_above_hull_meV_per_atom": 78, "magnetic_order": "none"}, "notes_on_the_results": {"notes": ["By Löwdin's projections, Ga's p orbital along the axis of Vzz holds 0.62 electrons, and the two across it 0.64 each on average. These counts move charge from anions to cations, so they compare only between sites with like neighbours, and to about 0.03 electron. In our tests an imbalance of under 0.2 electron followed the gradient poorly.", "At Mg and Ge, a coarser mesh of k-points may change the gradient by up to a quarter, or by 0.04 × 10²¹ V/m² where it is small."]}, "run_times": {"this_property": ["r²SCAN single point with electric field gradients (5 atoms, 4,356 k-points): 10 s on 16 vCPUs (AMD EPYC).", "r²SCAN single point with electric field gradients (5 atoms, 2,187 k-points): 9 s on 4 vCPUs (AMD EPYC).", "r²SCAN single point (5 atoms, 1,029 k-points): 9 s on 4 vCPUs (AMD EPYC).", "Together these used 3.9 vCPU-minutes."]}}